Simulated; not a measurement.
{"formula": "BeSe", "space_group": "F-43m", "property": "point defect", "of": {"defect": "interstitial H"}, "method": {"name": "HSE06 supercell at one k-point, with the atoms held where r²SCAN left them after a search in PBEsol, and corrected for its size", "program": "VASP 6.6.1, with our DFT code for the band gap and the permittivities, and pydefect 0.10.1 for the correction", "known_error": "Hydrogen's levels were 0.09 eV from measured ones on average in eight semiconductors, though in wide gaps it came out deep where a shallow state is also seen."}, "notes": ["Charges from +1 to −1 were calculated, in a supercell of 54 atoms whose images lie 11.0 Å apart. There, at one mean-value k-point, away from Γ, VASP relaxed eleven defect structures with PBEsol, and then, with r²SCAN, the best at each charge that the defect held. A relaxation stops, often at its first step in the second functional, once it is predicted to gain under 4 meV more in the first or 8 meV in the second, and that gain is counted. One that runs out of steps may have up to 50 meV left. The size correction (after Kumagai and Oba) uses a static permittivity of 7.5.", "Only the nearest neighbours are listed, so longer bonds may be left out.", "The remaining notes are on the crystal's structure and ground state.", "The gap in r²SCAN is typically 20 to 30% too narrow, by our tests."], "caution": "Some of these results are doubtful; see the notes after them.", "values": {"host_band_gap_eV": 3.49, "stable_charges": [1, -1], "transition_levels": [{"charges": "+1/-1", "above_valence_band_eV": 1.71, "below_conduction_band_eV": 1.79}]}, "structure": {"cell": {"a": 5.162}, "sites": [["Be", "4a", 0, 0, 0], ["Se", "4c", 0.25, 0.25, 0.25]], "relaxed_in": "r²SCAN", "starting_structure": "a calculated one from the Materials Project"}, "ground_state": {"method": "r²SCAN", "program": "our DFT code", "energy_above_hull_meV_per_atom": 0, "magnetic_order": "none"}, "notes_on_the_results": {"notes": ["VASP then ran HSE06 on four of the defect's structures and on the perfect cell, with the atoms held. Those are the states that were stable in r²SCAN or might become so, and the hybrid hasn't tested any other charge. The valence-band top is the perfect cell's highest level, moved by r²SCAN's step from its k-point to the true top, and the gap of 3.5 eV is HSE06's by our DFT code.", "As the Fermi level rises through the gap, the defect's charge goes from +1 to −1. (+1/−1) lies 1.71 eV above the valence-band top and 1.79 eV below the conduction-band bottom. It takes more than one electron at once (negative U), and there the charge 0 lies 0.43 eV higher.", "Counting from the valence-band top, the study from r²SCAN's energies, in the same gap, has (+1/−1) at 1.67 eV.", "At a charge of +1, it has 1 Se at 1.53 Å and 1 Be at 1.75 Å. At a charge of −1, it has 2 Be at 1.44 Å, and 2 Be atoms have moved 0.7 Å towards it.", "HSE06 often makes so wide a gap too narrow, by a few tenths of an eV or, in the widest, by over 2 eV, so levels may lie further from one edge or both than is given, and one just inside the true gap may be missed."]}, "run_times": {"this_property": ["Our DFT code, r²SCAN single point (2 atoms, 7×7×7 k-mesh): 6 s on 4 vCPUs (Intel Xeon).", "Our DFT code, HSE06 single point with band energies (2 atoms, 5×5×5 k-mesh, bands at 2 k-points): 7 s on 16 vCPUs (Intel Xeon).", "Our DFT code, r²SCAN single point with band energies (2 atoms, 8×8×8 k-mesh, bands at 4 k-points): 5 s on 4 vCPUs (Intel Xeon).", "Our DFT code, r²SCAN DFPT Γ-point phonons, permittivity and Born charges with their ground state (2 atoms, 7×7×7 k-mesh, 7×7×7 k-mesh for the density and further k-points of its own for the field's response): 4 s on 4 vCPUs (AMD EPYC).", "pydefect, finite-size charge corrections, 20 runs: 2 to 3 s each on 4 vCPUs (AMD EPYC), summing to 46 s.", "Its runs, timed or not, include those on the perfect crystal, and the semilocal search for the defect's structures."]}}